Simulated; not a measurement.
{"film": "amorphous In–Zn oxide (In:Zn = 1:5)", "defect": "one added H", "method": "Plane-wave PAW DFT in VASP 6.6.1, with the potentials In_d, Ga_d_GW, Zn, O and H, at 450 eV, in a periodic amorphous cell of about 72 metal atoms, made self-consistent at the one k-point (¼, ¼, ¼). Each run begins with a rough one in PBEsol, which in a charged cell gives a BRMIX warning, as it starts from neutral atoms. Every run is a single point at a structure that r²SCAN relaxed in our DFT code, in a cell that a learned potential had quenched. A defect's structure is a minimum from a search about one site. It needn't be the lowest there, nor its charge the stable one. The cell has one defect for about 100 O, and a uniform background cancels any charge. Its O are matched to the perfect film's by the least movement, which also names any vacant site, and a distance from the defect is from the nearest of that site and its H. r²SCAN and LAK are meta-GGAs, and HSE06 is a screened hybrid. A hyperfine coupling, as ESR or ENDOR sees it, is between the cell's one unpaired electron and a nucleus, with the atoms at rest, scalar relativity and no spin–orbit coupling. It has an isotropic (Fermi contact) part and a dipolar one, and its principal values include both. The core's polarisation is included for O, and left out for the metals. The nuclear g-factors are 5.586 for ¹H, −0.758 for ¹⁷O, 1.231 for ¹¹⁵In, 1.344 for ⁶⁹Ga and 0.350 for ⁶⁷Zn, from PySCF's table. An atom's spin is that within its own sphere, so the atoms' spins add up to less than one, and H's small sphere holds only about 37% of a neutral H atom's. The spread is the share of the atoms over which the spin lies, by the participation ratio of their spins' sizes. The pattern's standard deviation is that in field of all the ESR lines together, resolved splittings included, from the couplings of all the cell's In, Ga and H, taken as those isotopes, over all directions, at a g of 2 and in a much greater field. It isn't one line's width, and where one nucleus gives most of it, ESR may see separate lines. In, Ga and Zn count as bonded to O within 2.65, 2.35 and 2.5 Å, and to H within 2.45, 2.2 and 2.25, and H to O within 1.3.", "film's_making": "The film is modelled by 6 cubic, periodic and stoichiometric cells of 150 atoms, with no surface and no hydrogen of their own. A learned potential cooled each from a melt, at 30 K/ps from 1,900 to 700 K, at no pressure. Most compositions were cooled more slowly, but those like this one then tend to crystallise. 2 more of this film's cells were dropped for beginning to crystallise. r²SCAN relaxed the cells to zero pressure, though a cube keeps a shear stress of about 1 GPa, and aged them: it put a vacancy (neutral, and +2) or a proton at each O, or a hydride beside each metal atom, relaxed, undid that and relaxed again, and kept any form that was over 0.04 eV lower with no O–O or metal–metal bond. A wider search can still find lower ones. A sputtered or ALD film isn't made so, and its structure may differ.", "known_errors": "Such a form is almost never the stable one, and many sites have none. Of about 2,100, 99% lay over the mean of the two neighbouring charges in HSE06, and a neutral H atom by 1.7 to 3.2 eV. In eight small radicals in r²SCAN, each element's largest principal values were on average within 3% of those of PySCF with all electrons. In another, whose spin lies in a p orbital of O, r²SCAN's isotropic part there was 50% too large, and HSE06's 4%. At a Zn with spin in its d shell, the core's term that is left out can exceed the isotropic coupling. In six defects' cells in r²SCAN, four k-points moved the largest isotropic coupling by at most 3%, though in three the gap closed, so a larger cell, which wasn't tried, might not hold the electron so. LAK's and HSE06's values are at r²SCAN's structure, and would differ at their own. No second code has repeated a film.", "lab_check": "Against the largest principal values at ten nuclei, of interstitial Zn in ZnSe, H in CaF₂, muonium in MgO and the radicals ZnH, GaO and InO, HSE06's median miss was 5%, with eight within 30%, which passes our bars of 15% and three quarters. r²SCAN's was 5%, and LAK's 6%. But the only Ga and In among them, in GaO and InO, were 46 and 68% too small in HSE06, 30 and 44% in r²SCAN, and 10 and 12% in LAK. We found no measured coupling of a vacancy, or in a film.", "series": "Hyperfine couplings: added H atoms in amorphous In–Zn oxide (In:Zn = 1:5)", "cell": {"name": "cell 1, site 131", "atoms_with_no_defect": "In12 Zn60 O78", "side_Å": 12.31, "film's_density_g/cm³": 5.92}, "charge": "0", "hydrogen_is": "H on metal", "electrons": "one fewer than O²⁻, OH⁻, H⁻ and H₂ need, as with a neutral H atom or a hole on O", "spin's_spread": {"r²SCAN": 0.066, "LAK": 0.066, "HSE06": 0.048}, "atom_with_the_most_spin_in_its_sphere": {"r²SCAN": "H 150", "LAK": "O 128", "HSE06": "H 150"}, "nuclei,_which_are_any_H_and_the_atoms_with_the_most_spin_or_contact_density": [{"nucleus": "¹H of atom 150", "neighbours_(and_how_many_O_each_metal_has)": "Zn at 1.73 Å (4 O), Zn at 1.76 Å (4 O); nearest O at 2.44 and 2.47 Å", "spin_in_s,_p_and_d": {"r²SCAN": "0.146 0.000 0.000", "LAK": "0.143 0.000 0.000", "HSE06": "0.188 0.000 0.000"}, "isotropic_coupling_MHz": {"HSE06": 718}, "principal_values_MHz": {"HSE06": [717, 718, 719]}}, {"nucleus": "¹⁷O of atom 128", "neighbours_(and_how_many_O_each_metal_has)": "Zn at 1.94 Å (4 O), Zn at 2.00 Å (4 O), Zn at 2.01 Å (4 O), Zn at 2.04 Å (4 O)", "from_the_defect_Å": 2.44, "in_the_perfect_film": "Zn at 1.95 Å (4 O), Zn at 1.96 Å (4 O), Zn at 1.98 Å (4 O), Zn at 2.04 Å (4 O)", "moved_from_there_Å": 0.19, "spin_in_s,_p_and_d": {"r²SCAN": "0.006 0.139 0.000", "LAK": "0.007 0.145 0.000", "HSE06": "0.008 0.166 0.000"}, "isotropic_coupling_MHz": {"HSE06": -52}, "principal_values_MHz": {"HSE06": [-20, -20, -114]}}, {"nucleus": "¹⁷O of atom 85", "neighbours_(and_how_many_O_each_metal_has)": "Zn at 1.92 Å (4 O), Zn at 1.99 Å (4 O), Zn at 2.01 Å (4 O), In at 2.21 Å (5 O)", "from_the_defect_Å": 2.47, "in_the_perfect_film": "Zn at 1.92 Å (4 O), Zn at 1.98 Å (4 O), Zn at 2.01 Å (4 O), In at 2.25 Å (5 O)", "moved_from_there_Å": 0.06, "spin_in_s,_p_and_d": {"r²SCAN": "0.004 0.085 0.000", "LAK": "0.004 0.087 0.000", "HSE06": "0.004 0.087 0.000"}, "isotropic_coupling_MHz": {"HSE06": -30.0}, "principal_values_MHz": {"HSE06": [-13.3, -13.5, -63.3]}}, {"nucleus": "⁶⁷Zn of atom 35", "neighbours": "O at 1.91, 1.99, 2.04 and 2.18 Å; H at 1.73 Å; nearest metal Zn at 2.84 Å", "from_the_defect_Å": 1.73, "in_the_perfect_film": "O at 1.93, 1.98, 1.98 and 2.06 Å; nearest metal Zn at 2.96 Å", "moved_from_there_Å": 0.14, "spin_in_s,_p_and_d": {"r²SCAN": "-0.005 -0.006 0.074", "LAK": "-0.006 -0.008 0.079", "HSE06": "-0.007 -0.006 0.070"}, "isotropic_coupling_MHz": {"HSE06": -31.0}, "principal_values_MHz": {"HSE06": [-15.0, -44.4]}}, {"nucleus": "⁶⁷Zn of atom 58", "neighbours": "O at 1.96, 1.98, 2.01 and 2.12 Å; H at 1.76 Å; nearest metal Zn at 2.68 Å", "from_the_defect_Å": 1.76, "in_the_perfect_film": "O at 1.92, 1.95, 1.97 and 2.06 Å; nearest metal Zn at 2.60 Å", "moved_from_there_Å": 0.2, "spin_in_s,_p_and_d": {"r²SCAN": "-0.008 -0.001 0.068", "LAK": "-0.009 -0.003 0.071", "HSE06": "-0.010 0.000 0.063"}, "isotropic_coupling_MHz": {"HSE06": -47.5}, "principal_values_MHz": {"HSE06": [-36.0, -44.1, -62.4]}}, {"nucleus": "¹¹⁵In of atom 7", "neighbours": "O at 2.09, 2.10, 2.11, 2.17 and 2.21 Å; nearest metal Zn at 2.93 Å", "from_the_defect_Å": 4.61, "in_the_perfect_film": "O at 2.08, 2.09, 2.17, 2.18 and 2.25 Å; nearest metal Zn at 2.92 Å", "moved_from_there_Å": 0.08, "spin_in_s,_p_and_d": {"r²SCAN": "-0.002 0.000 0.002", "LAK": "-0.001 0.000 0.002", "HSE06": "-0.002 0.001 0.002"}, "isotropic_coupling_MHz": {"HSE06": -47.9}, "principal_values_MHz": {"HSE06": [-43.7, -49.7, -50.5]}}, {"nucleus": "¹¹⁵In of atom 9", "neighbours": "O at 2.07, 2.10, 2.12, 2.21 and 2.27 Å; nearest metal Zn at 2.98 Å", "from_the_defect_Å": 4.36, "in_the_perfect_film": "O at 2.06, 2.10, 2.11, 2.22 and 2.30 Å; nearest metal Zn at 2.98 Å", "moved_from_there_Å": 0.04, "spin_in_s,_p_and_d": {"r²SCAN": "-0.001 0.000 0.001", "LAK": "-0.001 0.000 0.001", "HSE06": "-0.001 0.000 0.001"}, "isotropic_coupling_MHz": {"HSE06": -33.2}, "principal_values_MHz": {"HSE06": [-31.3, -33.6, -34.5]}}], "ESR_pattern's_standard_deviation_mT": {"whole": {"r²SCAN": 11.7, "LAK": 11.2, "HSE06": 14.2}, "without_the_nucleus_that_adds_most": {"r²SCAN": 5.8, "LAK": 5.3, "HSE06": 6.1}}, "run_times": ["r²SCAN single point with spin, and hyperfine couplings, in VASP (151 atoms): 1,803 s on 16 vCPUs (AMD EPYC).", "LAK single point with spin, and hyperfine couplings, in VASP (151 atoms): 1,068 s on 16 vCPUs (Intel Xeon).", "HSE06 single point with spin, and hyperfine couplings, in VASP (151 atoms): 1,689 s on 32 vCPUs (Intel Xeon)."]}